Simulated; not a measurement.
{"formula": "Ca4As3", "space_group": "Pbam", "property": "point defect", "of": {"defect": "Ca vacancy", "site": ["Ca", "8i", 0.0938, 0.7357, 0.2725]}, "method": {"name": "HSE06 supercell at one k-point, with the atoms held where r²SCAN+rVV10 left them after a search in PBEsol, and corrected for its size", "program": "VASP 6.6.1, with our DFT code for the band gap and the permittivities, and pydefect 0.10.1 for the correction"}, "notes": ["Only the nearest neighbours are listed, so longer bonds may be left out."], "caution": "Some of these results are doubtful; see the notes after them.", "structure": {"cell": {"a": 11.48, "b": 12.018, "c": 10.346}, "sites": [["Ca", "4e", 0, 0, 0.1852], ["Ca", "4g", 0.1014, 0.2929, 0], ["Ca", "4g", 0.2261, 0.5766, 0], ["Ca", "4h", 0.1247, 0.1365, 0.5], ["Ca", "8i", 0.0938, 0.7357, 0.2725], ["Ca", "8i", 0.1762, 0.4338, 0.3235], ["As", "4f", 0, 0.5, 0.1218], ["As", "4g", 0.1394, 0.8571, 0], ["As", "4h", 0.0388, 0.5975, 0.5], ["As", "4h", 0.1354, 0.8864, 0.5], ["As", "8i", 0.1631, 0.1763, 0.2335]], "relaxed_in": "r²SCAN+rVV10", "starting_structure": "a measured one from the Crystallography Open Database"}, "values": {"host_band_gap_eV": 1.13, "stable_charges": null, "transition_levels": [{"charges": "+2/0", "above_valence_band_eV": null, "below_conduction_band_eV": null}, {"charges": "0/-2", "above_valence_band_eV": null, "below_conduction_band_eV": null}]}, "ground_state": {"method": "r²SCAN+rVV10", "program": "our DFT code", "energy_above_hull_meV_per_atom": 0, "magnetic_order": "none"}, "notes_on_the_results": {"notes": ["Charges from +2 to −2 were calculated, in a supercell of 56 atoms whose images lie 10.3 Å apart. There, at one mean-value k-point, away from Γ, VASP relaxed 14 defect structures with PBEsol, and then, with r²SCAN+rVV10, the best at each charge that the defect held. A relaxation stops, often at its first step in the second functional, once it is predicted to gain under 4 meV more in the first or 8 meV in the second, and that gain is counted. One that runs out of steps may have up to 50 meV left. The size correction (after Kumagai and Oba) uses a static permittivity of 18 to 24 by axis. Of three sites it is on the one that is lowest at a charge of 0, by 0.29 and 0.93 eV in PBEsol. Its other charges were started only there, and on another site its levels may differ. Of the six sites that Ca has, only three were calculated.", "VASP then ran HSE06 on three of the defect's structures and on the perfect cell, with the atoms held. Those are the states that were stable in r²SCAN or might become so, and the hybrid hasn't tested any other charge. The valence-band top is the perfect cell's highest level, moved by r²SCAN's step from its k-point to the true top, and the gap of 1.1 eV is HSE06's by our DFT code.", "As the Fermi level rises through the gap, the defect's charge seems to go from +2 to 0, then −2. (+2/0) isn't settled: at a charge of +1, its electron might trap itself in so polar a crystal, and no distortion that would trap it was calculated. Whatever that state's energy, the charges +2 and 0 cross 0.17 eV above the valence-band top and 0.96 eV below the conduction-band bottom. The charge of 0 may not be stable at all, since the state at a charge of +1 may lie lower. (0/−2) isn't settled: at a charge of −1, its hole might trap itself in so polar a crystal, and no distortion that would trap it was calculated. Whatever that state's energy, the charges 0 and −2 cross 0.60 eV above the valence-band top and 0.52 eV below the conduction-band bottom. The charge of 0 may not be stable at all, since the state at a charge of −1 may lie lower.", "Counting from the valence-band top, the study from r²SCAN+rVV10's energies, in the same gap, has (+2/0) unsettled at 0.09 eV; (0/−2) unsettled at 0.51 eV.", "At a charge of 0, its 6 nearest As (at first 2.91 to 3.41 Å away) move by up to 0.4 Å outwards and 0.1 Å inwards, and its nearest Ca (at first 3.47 Å away) moves about 0.3 Å inwards, and two As have formed a bond of 2.62 Å. At a charge of −2, its 6 nearest As (at first 2.91 to 3.41 Å away) move by up to 0.3 Å outwards and 0.1 Å inwards, and its nearest Ca (at first 3.47 Å away) moves about 0.15 Å inwards. At a charge of +2, one As atom nearby moves 1.2 Å towards the site, and then has 1 As at 2.56 Å and 3 Ca at 2.97 to 3.08 Å, while 2 other As atoms move 0.7 to 0.8 Å, and 4 atoms have between them formed 2 As–As bonds of 2.56 to 2.63 Å.", "The study in r²SCAN has these doubts, which the hybrid hasn't tested. Two or more of the vacancy's holes can bond the anions around it in many ways, and the search began from few of those. In our tests on cations' vacancies a wider one lowered some states by over 1 eV, and changed the stable charges of 25 of 38, mostly by adding a positive one low in the gap. So at the charges that hold that many holes the energy may be too high, and a stable charge or a level may be missing or wrong.", "The remaining notes are on the crystal's structure and ground state.", "An estimate puts this formula's other structure higher. It rests on a stored DFT result in ABINIT's r²SCAN, shifted by a fit to the scale of our DFT code's r²SCAN+rVV10. Only the shift depends on a structure that a learned potential relaxed.", "At its size, the gap in r²SCAN+rVV10 is typically 20 to 40% too narrow, by our tests, and can be under half the real one."], "on_the_method": {"known_error": "This sort of defect wasn't checked systematically, but donors' levels deeper than 0.1 eV were 0.3 eV from measured ones on average, and anion vacancies' 0.5 eV."}}, "run_times": {"this_property": ["Our DFT code, r²SCAN single point (56 atoms, 8 k-points): 45 s on 4 vCPUs (AMD EPYC).", "Our DFT code, r²SCAN single point (56 atoms, 36 k-points): 40 s on 16 vCPUs (AMD EPYC).", "Our DFT code, r²SCAN single point with band energies, 2 runs (56 atoms, 3×3×3 k-mesh): 30 s (bands at 8 k-points) and 70 s (bands at 42 k-points) on 16 vCPUs (AMD EPYC).", "Our DFT code, r²SCAN single point with band energies (56 atoms, 3×3×3 k-mesh, bands at 4 k-points): 80 s on 4 vCPUs (Intel Xeon 6975P-C).", "Our DFT code, HSE06 single point with band energies (56 atoms, 4 k-points, bands at 1 k-point): 35 min on 32 vCPUs (Intel Xeon).", "Our DFT code, r²SCAN DFPT Γ-point phonons, permittivity and Born charges with their ground state (56 atoms, 3×3×3 k-mesh, further k-points of its own for the field's response): 28 s on one H100 GPU.", "pydefect, finite-size charge corrections, 16 runs: 2 to 4 s each on 4 vCPUs (AMD EPYC), summing to 40 s.", "Its runs, timed or not, include those on the perfect crystal, and the semilocal search for the defect's structures."]}}